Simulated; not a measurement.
{"series": "Defects on Ga's site in GaP, at a charge of −2, as scatterers of heat", "what_changes": "the guest", "about": "These values are gathered from the members' own records, and the series may have further members that aren't given here. A pair of members is compared in the methods that have both. The methods disagree on it if two put it in opposite orders, each by more than any stated margin, and it's otherwise too close to tell if one is within that margin. Signs are counted likewise. A percentage is null where the mean size is within the margin. Agreement between methods doesn't show that they're right.", "quantities": [{"quantity": "the thermal resistivity that 1e20 defects per cm³ add at 300 K, in m K/kW", "methods_and_checks": ["Each value is from VASP's force constants in that method, our T-matrix for one defect, and phono3py's Boltzmann equation, with our own sum over the three lowest branches. HSE06 and PBEsol take part of their force constants from r²SCAN, so the three aren't independent. Scattering by free carriers is left out, and for dopants that give them the measured added resistivity is typically four times r²SCAN's. For other impurities r²SCAN's is typically off by a factor of 1.6, either way. Both missed our pass mark of 1.5. Defects nearly always lower the conductivity, so the tally of signs says little here."], "members": [{"member": "Na", "r²SCAN": 19.8, "HSE06": 18.7, "PBEsol": 21.5}, {"member": "Cu", "r²SCAN": 2.23, "HSE06": 3.31, "PBEsol": 2.49}], "agreement": {"all methods": {"on_each_member's_sign": {"agree": 2, "disagree": 0}, "on_each_pair's_order": {"agree": 1, "disagree": 0}}, "HSE06 against r²SCAN": {"on_each_member's_sign": {"agree": 2, "disagree": 0}, "on_each_pair's_order": {"agree": 1, "disagree": 0}, "mean_difference": -0.01, "mean_absolute_difference_as_percent_of_the_mean_size": 9.9, "mean_absolute_difference_in_changes_between_members_as_percent_of_their_mean_size": 12.4}, "PBEsol against r²SCAN": {"on_each_member's_sign": {"agree": 2, "disagree": 0}, "on_each_pair's_order": {"agree": 1, "disagree": 0}, "mean_difference": 0.98, "mean_absolute_difference_as_percent_of_the_mean_size": 8.9, "mean_absolute_difference_in_changes_between_members_as_percent_of_their_mean_size": 8.2}}}, {"quantity": "the fall in the conductivity, as a mean over directions, at 300 K with 1e20 defects per cm³, in per cent", "methods_and_checks": ["Each value is from VASP's force constants in that method, our T-matrix for one defect, and phono3py's Boltzmann equation, with our own sum over the three lowest branches. HSE06 and PBEsol take part of their force constants from r²SCAN, so the three aren't independent. Scattering by free carriers is left out, and for dopants that give them the measured added resistivity is typically four times r²SCAN's. For other impurities r²SCAN's is typically off by a factor of 1.6, either way. Both missed our pass mark of 1.5. Defects nearly always lower the conductivity, so the tally of signs says little here."], "members": [{"member": "Na", "r²SCAN": 67.0, "HSE06": 67.9, "PBEsol": 67.8}, {"member": "Cu", "r²SCAN": 18.7, "HSE06": 27.2, "PBEsol": 19.6}], "agreement": {"margin": 1.0, "all methods": {"on_each_member's_sign": {"agree": 2, "disagree": 0}, "on_each_pair's_order": {"agree": 1, "disagree": 0}}, "HSE06 against r²SCAN": {"on_each_member's_sign": {"agree": 2, "disagree": 0}, "on_each_pair's_order": {"agree": 1, "disagree": 0}, "mean_difference": 4.7, "mean_absolute_difference_as_percent_of_the_mean_size": 11.0, "mean_absolute_difference_in_changes_between_members_as_percent_of_their_mean_size": 15.7}, "PBEsol against r²SCAN": {"on_each_member's_sign": {"agree": 2, "disagree": 0}, "on_each_pair's_order": {"agree": 1, "disagree": 0}, "mean_difference": 0.85, "mean_absolute_difference_as_percent_of_the_mean_size": 2.0, "mean_absolute_difference_in_changes_between_members_as_percent_of_their_mean_size": 0.2}}}, {"quantity": "the guest's mean stiffness against being moved alone, as a change in per cent from that of the atom that it replaces", "methods_and_checks": ["Each value is from VASP's force constants in that method, our T-matrix for one defect, and phono3py's Boltzmann equation, with our own sum over the three lowest branches. HSE06 and PBEsol take part of their force constants from r²SCAN, so the three aren't independent. Scattering by free carriers is left out, and for dopants that give them the measured added resistivity is typically four times r²SCAN's. For other impurities r²SCAN's is typically off by a factor of 1.6, either way. Both missed our pass mark of 1.5."], "members": [{"member": "Na", "r²SCAN": -46.0, "HSE06": -49.0, "PBEsol": -48.0}, {"member": "Cu", "r²SCAN": -38.0, "HSE06": -44.0, "PBEsol": -31.0}], "agreement": {"margin": 2.0, "all methods": {"on_each_member's_sign": {"agree": 2, "disagree": 0}, "on_each_pair's_order": {"agree": 1, "disagree": 0}}, "HSE06 against r²SCAN": {"on_each_member's_sign": {"agree": 2, "disagree": 0}, "on_each_pair's_order": {"agree": 1, "disagree": 0}, "mean_difference": -4.5, "mean_absolute_difference_as_percent_of_the_mean_size": 10.7, "mean_absolute_difference_in_changes_between_members_as_percent_of_their_mean_size": 37.5}, "PBEsol against r²SCAN": {"on_each_member's_sign": {"agree": 2, "disagree": 0}, "on_each_pair's_order": {"agree": 1, "disagree": 0}, "mean_difference": 2.5, "mean_absolute_difference_as_percent_of_the_mean_size": 10.7, "mean_absolute_difference_in_changes_between_members_as_percent_of_their_mean_size": 112.5}}}]}